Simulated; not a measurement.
{"formula": "K2PtH6", "space_group": "Fm-3m", "property": "band gap under pressure", "method": {"name": "r²SCAN, from cells of slightly less and more volume with the shape and atoms relaxed, at 0 K", "program": "dft", "known_error": "In our tests of r²SCAN on nine mostly stiff crystals without moments, the gap's dE/d ln V was on average 1.0 eV from the measured one and its dE/dP 7 meV per GPa, though a soft crystal's error per GPa can be many times that."}, "notes": ["The slopes leave out spin–orbit coupling, which can change them.", "The remaining notes are on the crystal's structure and ground state.", "The gap in r²SCAN is typically 20 to 30% too narrow, by our tests.", "With spin–orbit coupling a gap in r²SCAN is usually too narrow, so it needn't be nearer the real one than the gap without."], "caution": "Some of these results are doubtful; see the notes after them.", "values": {"gap_slope_with_pressure_meV_per_GPa": -52.1, "gap_slope_with_log_volume_eV": 0.95, "least_direct_gap_slope_with_log_volume_eV": 0.91, "hydrostatic_bulk_modulus_GPa": 18.3}, "structure": {"cell": {"a": 8.114}, "sites": [["K", "8c", 0.25, 0.25, 0.25], ["Pt", "4a", 0, 0, 0], ["H", "24e", 0.2021, 0, 0]], "relaxed_in": "r²SCAN", "starting_structure": "a calculated one from the Materials Project"}, "ground_state": {"method": "r²SCAN", "program": "dft", "energy_above_hull_meV_per_atom": 0, "band_gap_eV": 4.36, "band_gap_with_spin_orbit_eV": 4.19, "magnetic_order": "none"}, "notes_on_the_results": {"notes": ["With 2% less and more volume (steps of 0.02 in ln V), and the shape and atoms relaxed, the pressure changes by +0.38 and −0.35 GPa, which is a bulk modulus of 18.3 GPa.", "The r²SCAN gap changes by −20 meV when squeezed and by +18 meV when stretched, so dE/d ln V is 0.95 eV and dE/dP is −52.1 meV per GPa.", "The least direct gap changes by −19 meV when squeezed and by +17 meV when stretched, so its dE/d ln V is 0.91 eV and its dE/dP is −49.7 meV per GPa.", "A slope of under 1 eV in the volume is within the method's error, so even its sign is unsure."]}, "run_times": {"this_property": ["r²SCAN relaxation in a fixed cell, 3 runs (9 atoms, 7×7×7 k-mesh): from 5 s (1 step) to 15 s (3 steps) on 4 vCPUs (AMD EPYC), summing to 27 s.", "r²SCAN single point with band energies, 3 runs (9 atoms, 4×4×4 k-mesh, bands at 25 k-points): 5 to 9 s each on 4 vCPUs (AMD EPYC), summing to 23 s.", "Together these used 3.3 vCPU-minutes."]}}